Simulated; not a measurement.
{"formula": "LaZnGe", "space_group": "P-6m2", "property": "optical response and colour of a metal", "method": {"name": "r²SCAN", "program": "dft", "known_error": "In our tests on 21 metals, its reflectance near 633 nm missed the measured one by 4 percentage points in the median, but by 19 to 28 in copper, TiN and AuAl₂, and in an earlier test by 38 in VN."}, "notes": ["The spectrum is that of independent particles, without local fields or spin–orbit coupling. The free electrons' damping isn't calculated, but taken as 0.1 eV. The transitions between bands are smeared by 0.1 eV, and their lifetimes, which would smooth peaks and dips, are left out.", "A reflectance is a flat surface's at normal incidence, and the colour is that of its mirror reflection in daylight. They and ε are means over polarisations. The film is free-standing and has that mean ε, and the sunlight is AM1.5G. The sphere is far smaller than the wavelength, and a value for a range is a mean over photon energy. The dip is the lowest clear local minimum from 390 to 750 nm, and its place is only rough.", "r²SCAN misplaces the f levels of La, so the transitions from or to them are unreliable.", "The lowest plasmon is taken as the first energy at which ε₁ rises through zero with an ε₂ under 2, or under 5 if that zero is sharp. The strongest peak of energy loss can lie far higher."], "caution": "The crystal's structure or ground state is in some doubt; see the notes after the results.", "values": {"unscreened_plasma_energy_of_free_electrons_eV": 3.4, "least_unscreened_plasma_energy_over_polarisations_eV": 2.95, "polarisation_of_plasmon_and_onset": "across c", "lowest_plasmon_eV": 0.73, "interband_onset_eV": 0.94, "width_of_clear_window_above_plasmon_eV": 0.2, "reflectance_percent": {"450 nm": 43, "550 nm": 39, "633 nm": 40, "650 nm": 43}, "permittivity_at_633_nm": {"ε1": 2.6, "ε2": 11}, "dip_in_reflectance": {"wavelength_nm": 580, "reflectance_percent": 37}, "interband_ε2": {"0.5 eV": 0.06, "0.75 eV": 0.81, "1 eV": 3.8, "1.25 eV": 14, "1.5 eV": 32, "2 eV": 11, "3 eV": 15, "5 eV": 9.6}, "colour_CIELAB": {"L*": 69, "a*": 0, "b*": -5, "C*": 5}, "sunlight_absorbed_by_an_opaque_piece_percent": 54, "daylight_through_a_10_nm_film_percent": 35, "width_of_hyperbolic_range_eV": 0.0, "absorption_of_a_small_sphere_in_water_um2_per_um3": {"400 to 700 nm": 13, "700 to 1350 nm": 3.3}, "mean_interband_ε2_from_800_to_2500_nm": 9.3}, "structure": {"cell": {"a": 4.268, "c": 4.416}, "sites": [["La", "1a", 0, 0, 0], ["Zn", "1d", "1/3", "2/3", 0.5], ["Ge", "1f", "2/3", "1/3", 0.5]], "relaxed_in": "r²SCAN", "starting_structure": "a calculated one from the Alexandria database"}, "ground_state": {"method": "r²SCAN", "program": "dft", "energy_above_hull_meV_per_atom": 12, "magnetic_order": "none"}, "notes_on_the_results": {"notes": ["The free electrons' plasma energy is 3.40 eV (3.6 across c and 3.0 along c). The plasmon is given for light polarised across c, where the crystal conducts best. With the transitions between bands, the lowest plasmon lies at 0.73 eV, where that polarisation's ε₁ rises through zero and ε₂, with the free electrons' part, is 3.3. With such a loss a zero counts only if its width is under a fifth of its energy, and this one's width is 0.08 eV, which depends on the assumed damping. By axis, the lowest plasmons are: 0.73 eV across c and 0.64 eV along c.", "Up to 8 eV, the mean ε₂ of the transitions between bands has local peaks of 36 at 1.6 eV and 16 at 2.6 eV. For light polarised across c, the ε₂ of the transitions between bands first reaches 1 at 0.94 eV. It stays under 1 from the plasmon up to 0.94 eV, which is a clear window of 0.20 eV.", "At 633 nm, depending on the polarisation, it reflects 42% across c and 36% along c, a contrast of 7 points by the unrounded values.", "Between 0.5 and 5 eV, a small sphere of it in water absorbs with its most prominent peak at 0.69 eV, where its cross-section for each volume is 14 μm² per μm³ and ε is −3.4 + 3.9i for the polarisation that absorbs most. By 5 eV that cross-section has risen further, to 55. The sphere's plasmon needs ε₁ near −3.5 and a small ε₂.", "From 3.60 eV to 4.88 eV, ε₁ is negative for one polarisation and positive for another, and that is the widest of several such stretches. But to count as hyperbolic it has to be larger in size than ε₂ in both, and no such range is 0.05 eV wide. Within that stretch it comes nearest at 4.28 eV, where ε is −2.5 + 11i across c and 5.7 + 10i along c.", "The remaining notes are on the crystal's structure and ground state.", "The crystal lies 12 meV per atom above another structure of this formula, one built by analogy with a form of PrZnGe, in space group P6_3/mmc."]}, "run_times": {"this_property": ["r²SCAN single point with independent-particle optics (3 atoms, 10×10×10 k-mesh, 52 bands, k·p interpolation between the k-points): 47 s on 4 vCPUs (Intel Xeon)."]}}